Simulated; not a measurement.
{"formula": "Ba4HfTi3O12", "space_group": "I4mm", "property": "Seebeck coefficient against doping and temperature", "of": {"carriers": "electrons"}, "method": {"name": "Boltzmann equation at a constant relaxation time, on r²SCAN's bands with spin–orbit coupling", "program": "The DFT code and BoltzTraP2 26.3.1"}, "notes": ["BoltzTraP2 interpolated the bands from 119 k-points that symmetry leaves distinct, and misses further points near the edges by about 1 meV.", "Each mass is that of one parabolic band with as many electrons and the same conductivity or Seebeck coefficient.", "The values without an axis are for grains of all orientations side by side.", "While one sign of carrier conducts, the coefficient depends on how the relaxation time changes with energy, and not on its length. The second set of values has scattering in proportion to the density of states, which in doped crystals missed measurements by more, nearly always falling short, and sometimes had the wrong sign.", "Doping only moves the Fermi level in the static crystal's bands, which is crude at 10²¹ per cm³. Phonon drag and polarons are left out, and whether the crystal can be so doped or so heated isn't calculated.", "The remaining notes are on the crystal's structure and ground state.", "The gap in r²SCAN is typically 20 to 30% too narrow, by our tests."], "caution": "Some of these results are doubtful; see the notes after them.", "values": {"net_doping_per_cm3": [1e+18, 1e+19, 1e+20, 1e+21], "seebeck_coefficient_microvolt_per_K": {"300 K": [-522, -326, -150, -55], "600 K": [-632, -434, -246, -111], "900 K": [-706, -508, -315, -154]}, "seebeck_coefficient_with_scattering_by_density_of_states_microvolt_per_K": {"300 K": [-460, -266, -97, -2], "600 K": [-554, -357, -169, -31], "900 K": [-614, -417, -224, -67]}, "seebeck_coefficient_by_axis_microvolt_per_K": {"a": {"300 K": [-523, -327, -150, -47], "600 K": [-627, -430, -240, -97], "900 K": [-694, -496, -302, -139]}, "c": {"300 K": [-508, -312, -139, -179], "600 K": [-743, -548, -375, -232], "900 K": [-848, -650, -454, -250]}}, "conductivity_over_relaxation_time_1e18_per_ohm_m_s": {"300 K": [0.037, 0.37, 3.6, 28], "600 K": [0.033, 0.33, 3.2, 27], "900 K": [0.029, 0.29, 2.9, 25]}, "conductivity_over_relaxation_time_by_axis_1e18_per_ohm_m_s": {"a": {"300 K": [0.054, 0.54, 5.2, 39], "600 K": [0.048, 0.48, 4.7, 36], "900 K": [0.041, 0.41, 4.0, 32]}, "c": {"300 K": [0.0035, 0.034, 0.3, 5.4], "600 K": [0.004, 0.04, 0.42, 8.4], "900 K": [0.0067, 0.068, 0.71, 10]}}, "fermi_level_above_the_conduction_band_bottom_eV": {"300 K": [-0.09, -0.03, 0.05, 0.23], "600 K": [-0.24, -0.12, 0.01, 0.2], "900 K": [-0.43, -0.25, -0.06, 0.17]}, "conductivity_mass_in_electron_masses": {"300 K": [0.76, 0.76, 0.78, 1.0], "600 K": [0.84, 0.85, 0.87, 1.1], "900 K": [0.96, 0.96, 0.98, 1.1]}, "seebeck_mass_in_electron_masses": {"300 K": [1.3, 1.3, 1.3, 1.9], "600 K": [1.5, 1.5, 1.5, 2.0], "900 K": [1.7, 1.7, 1.8, 2.1]}, "highest_power_factor_over_relaxation_time_1e10_W_per_m_K2_s": {"300 K": 8.6, "600 K": 33, "900 K": 59}, "doping_at_that_power_factor_per_cm3": {"300 K": 1e+21, "600 K": 1e+21, "900 K": 1e+21}, "seebeck_coefficient_at_that_power_factor_microvolt_per_K": {"300 K": -55, "600 K": -111, "900 K": -154}, "with_a_coefficient_of_at_least_100_microvolt_per_K": {"highest_power_factor_over_relaxation_time_1e10_W_per_m_K2_s": {"300 K": 8.4}, "doping_at_that_power_factor_per_cm3": {"300 K": 2e+20}, "seebeck_coefficient_at_that_power_factor_microvolt_per_K": {"300 K": -108}}, "gap_of_these_bands_eV": 2.5}, "structure": {"cell": {"a": 8.061, "c": 8.185}, "sites": [["Ba", "8c", 0.2493, 0.2493, 0], ["Hf", "2a", 0, 0, 0.2527], ["Ti", "2a", 0, 0, 0.7507], ["Ti", "4b", 0, 0.5, 0.2377], ["O", "2a", 0, 0, 0.0001], ["O", "2a", 0, 0, 0.5129], ["O", "4b", 0, 0.5, 0.0154], ["O", "8d", 0.2496, 0, 0.7557], ["O", "8d", 0.2574, 0, 0.2584]], "relaxed_in": "r²SCAN", "starting_structure": "an ordered model of a disordered alloy, made by putting other elements into a structure from the Materials Project or the Crystallography Open Database and relaxing it with the learned potential PET-OMat"}, "ground_state": {"method": "r²SCAN", "program": "dft", "energy_above_hull_meV_per_atom": 8, "magnetic_order": "none"}, "notes_on_the_results": {"notes": ["The bands have a gap of 2.50 eV, against a gap of 2.50 eV without spin–orbit coupling.", "Within 0.3 eV of their bottom, the conduction bands have minima at Γ (one valley), at Γ (one valley, 0.20 eV higher) and at Γ (one valley, 0.24 eV higher).", "The highest power factor is sought among the dopings of 10¹⁷ to 10²¹ per cm³ that give the coefficient the carriers' own sign, and leave the Fermi level within 0.5 eV of the gap. At 300, 600 and 900 K it is still rising at one of those limits. At 300 K its coefficient is under 100 μV/K in size, so the carriers' own conduction of heat would leave a poor thermoelectric."], "on_the_method": {"known_error": "In our only tests with gaps over 1 eV in r²SCAN, on three oxides and TiCoSb, whose gaps reach 2.2 eV, it fell short of all 14 measured coefficients, typically by a third."}}, "run_times": {"this_property": ["r²SCAN+SOC single point with band energies, 3 runs (20 atoms, 32 k-points): from 32 s (bands at 27 k-points) to 68 s (bands at 86 k-points) on 16 vCPUs (AMD EPYC), summing to 2.2 min.", "BoltzTraP2, band interpolation and Boltzmann transport (20 atoms, 36 bands, 119 irreducible k-points): 13 s on 4 vCPUs (AMD EPYC).", "BoltzTraP2, band interpolation and search for valleys (20 atoms, 36 bands, 119 irreducible k-points): 4 s on 4 vCPUs (AMD EPYC).", "Together these used 37 vCPU-minutes."]}}